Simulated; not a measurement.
{"formula": "Cs2NaTlF6", "space_group": "Fm-3m", "property": "infrared spectrum", "method": {"name": "r²SCAN, from the harmonic vibrations at Γ and the Born charges", "program": "dft", "known_error": "In our tests of r²SCAN on 200 measured infrared and Raman lines of 41 crystals, half of the frequencies were within 1.6% and nine in ten within 7%, soft ones worst, but no intensity was compared with a measurement."}, "notes": ["By symmetry, the optical modes are A1g + Eg + 2T2g, seen in Raman spectra alone; 4T1u, seen in infrared spectra alone; and T1g + T2u, seen in neither.", "Only a few kinds of bond are examined in naming a mode's motion, so it may also stretch others.", "The lines are at their harmonic, transverse frequencies. Stability away from Γ wasn't calculated. Intensities are areas, averaged over directions and for a mole of the formula as it's written. A relative one has the largest as 100, and is null where symmetry forbids the line. Only the main shares of the kinetic energy are given.", "The values leave out spin–orbit coupling.", "The remaining notes are on the crystal's structure and ground state.", "The gap of a halide in r²SCAN is typically 25 to 35% too narrow, by our tests."], "caution": "Some of these results are doubtful; see the notes after them.", "structure": {"cell": {"a": 8.99}, "sites": [["Cs", "8c", 0.25, 0.25, 0.25], ["Na", "4a", 0, 0, 0], ["Tl", "4b", 0.5, 0.5, 0.5], ["F", "24e", 0.2576, 0, 0]], "relaxed_in": "r²SCAN", "starting_structure": "a calculated one from the Materials Project"}, "values": {"infrared_active_lines": 4, "strongest_line_cm-1": 157, "its_intensity_km_per_mol": 796, "total_intensity_km_per_mol": 1656, "highest_polar_longitudinal_frequency_cm-1": 432, "lines": [{"frequency_cm-1": 71, "symmetry": "T2g", "relative_intensity": null, "raman_active": true, "kinetic_energy": "Cs 100%"}, {"frequency_cm-1": 81, "symmetry": "T1u", "relative_intensity": 10, "raman_active": false, "kinetic_energy": "Cs 55%, Tl 34%"}, {"frequency_cm-1": 90, "symmetry": "T1g", "relative_intensity": null, "raman_active": false, "kinetic_energy": "F 100%", "motion": "turns TlF₆ groups"}, {"frequency_cm-1": 129, "symmetry": "T2u", "relative_intensity": null, "raman_active": false, "kinetic_energy": "F 100%", "motion": "bends TlF₆ groups"}, {"frequency_cm-1": 157, "symmetry": "T1u", "relative_intensity": 100, "raman_active": false, "kinetic_energy": "F 82%, Tl 16%", "motion": "bends TlF₆ groups"}, {"frequency_cm-1": 181, "symmetry": "T2g", "relative_intensity": null, "raman_active": true, "kinetic_energy": "F 100%", "motion": "bends TlF₆ groups"}, {"frequency_cm-1": 197, "symmetry": "T1u", "relative_intensity": 17, "raman_active": false, "kinetic_energy": "Na 94%"}, {"frequency_cm-1": 307, "symmetry": "Eg", "relative_intensity": null, "raman_active": true, "kinetic_energy": "F 100%", "motion": "stretches Tl–F antisymmetrically"}, {"frequency_cm-1": 392, "symmetry": "T1u", "relative_intensity": 81, "raman_active": false, "kinetic_energy": "F 90%", "motion": "stretches Tl–F antisymmetrically"}, {"frequency_cm-1": 456, "symmetry": "A1g", "relative_intensity": null, "raman_active": true, "kinetic_energy": "F 100%", "motion": "stretches Tl–F symmetrically"}]}, "ground_state": {"method": "r²SCAN", "program": "dft", "energy_above_hull_meV_per_atom": 0, "magnetic_order": "none"}, "notes_on_the_results": {"notes": ["The second strongest line, at 392 cm⁻¹, is 81% as strong as the strongest, so a small error could make them change places.", "The Born charges, as means over directions and each element's atoms, are 1.32 for Cs, 1.25 for Na, 2.99 for Tl and −1.15 for F. A flat surface's strongest phonon polariton, at which the permittivity is −1, lies at 418 cm⁻¹, and most of its motion is that of lines of higher frequency than the one at 157 cm⁻¹."]}, "run_times": {"this_property": ["r²SCAN DFPT Γ-point phonons, permittivity and Born charges with their ground state (10 atoms, 4×4×4 k-mesh, further k-points of its own for the field's response): 39 s on 4 vCPUs (AMD EPYC)."]}}